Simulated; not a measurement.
{"formula": "HfCrAl", "space_group": "Imma", "property": "electric field gradients and quadrupole couplings", "method": {"name": "r²SCAN", "program": "dft", "known_error": "In our tests on 74 crystals, none a known magnet or with a U, 83 quadrupole couplings lay typically 10% from the measured ones, but small ones can be far off, and in four salts with nearly degenerate d orbitals Fe's Mössbauer splittings were mostly 1.6 to 3 times too large."}, "notes": ["The gradients are for atoms at rest. Vzz is the tensor's principal value of largest size. A coupling is the size of eQVzz/h, for the isotope's tabulated quadrupole moment Q (Stone, IAEA, INDC(NDS)-0833, 2021).", "Spin–orbit coupling is left out, which can move the gradients at and beside Hf. In our tests it moved some heavy elements' by next to nothing, and Bi's in Bi₂Se₃ by over half.", "The remaining notes are on the crystal's structure and ground state.", "r²SCAN puts the magnetic metals Cr, Fe and Co too low in energy beside many of their compounds, so one that has been made can seem unstable, most of all where that element is among its competing phases.", "r²SCAN can give a metal moments that are too large, or that the real one lacks, and can choose the wrong order.", "r²SCAN's large moments on Cr made several metals' volumes over 5% too large in our tests."], "caution": "Some of these results are doubtful; see the notes after them.", "values": {"sites": {"Hf": {"Vzz_1e21_V_per_m2": 2.52, "asymmetry": 0.7, "isotope": "177Hf", "quadrupole_coupling_size_MHz": 205, "highest_NQR_line_MHz": 41.7}, "Cr": {"Vzz_1e21_V_per_m2": 1.66, "asymmetry": 0.1, "isotope": "53Cr", "quadrupole_coupling_size_MHz": 6.02, "highest_NQR_line_MHz": 3.01}, "Al": {"Vzz_1e21_V_per_m2": 1.74, "asymmetry": 0.42, "isotope": "27Al", "quadrupole_coupling_size_MHz": 6.17, "highest_NQR_line_MHz": 1.79}}}, "structure": {"cell": {"a": 5.187, "b": 5.304, "c": 7.4}, "sites": [["Hf", "4e", 0, 0.25, 0.6215], ["Cr", "4c", 0.25, 0.25, 0.25], ["Al", "4a", 0, 0, 0]], "relaxed_in": "r²SCAN", "starting_structure": "a calculated one from the Alexandria database"}, "ground_state": {"method": "r²SCAN", "program": "dft", "energy_above_hull_meV_per_atom": 47, "magnetic_order": "antiferromagnetic"}, "notes_on_the_results": {"notes": ["By Löwdin's projections, Al's p orbital along the axis of Vzz holds 0.77 electrons, and the two across it 0.92 each on average. These counts move charge from anions to cations, so they compare only between sites with like neighbours, and to about 0.03 electron. In our tests an imbalance of under 0.2 electron followed the gradient poorly.", "At Hf and Cr, a coarser mesh of k-points may change the gradient by up to a quarter, or by 0.04 × 10²¹ V/m² where it is small.", "The gradients are those of the magnetic state, whose order, uneven filling of the orbitals or slight distortion can give a site a gradient or an asymmetry that the structure's symmetry forbids. Where it makes a site's atoms differ, the largest is given. Vzz runs from +1.58 to +1.74 at Al. An NQR line leaves out the hyperfine field of that order, which would split it.", "The remaining notes are on the crystal's structure and ground state.", "In its magnetic order, a distortion strains the crystal by up to 0.6% and shifts atoms by up to 0.01 Å, which is averaged out in the structure that is given."]}, "run_times": {"this_property": ["r²SCAN single point with electric field gradients, 2 runs (12 atoms, spin-polarised): 37 s (480 k-points) and 38 s (864 k-points) on 16 vCPUs.", "r²SCAN single point (12 atoms, 480 k-points, spin-polarised): 41 s on 16 vCPUs (AMD EPYC).", "Together these used 31 vCPU-minutes."]}}